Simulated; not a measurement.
{"formula": "Tm5Ge3C", "space_group": "P6_3/mcm", "property": "orbital make-up of the electronic states", "method": {"name": "r²SCAN, with Löwdin's projections of the states", "program": "our DFT code", "known_error": "In our tests on 61 crystals, our DFT code and VASP agreed within 0.05 eV on a centre and 1 point on a share nine times in ten, but another choice of orbitals often changes a share by 10 to 60% of itself, and typically moves a centre by 0.1 eV, or by 0.3 for an early metal's d and 0.7 for a metal's p."}, "notes": ["Our DFT code projects the states on free atoms' orbitals, made orthogonal by Löwdin's method, and our own script averages over energy, so counts and shares are approximate.", "A shell's centre is the mean energy of the middle 80% of its filled states, over all its element's atoms, and its marks are the means around their 10% and 90% points. Its count includes its share of the bonds, so a formally empty shell has one too.", "Energies are from the Fermi level, and states are counted down to −17 eV. A shell may have gaps between its marks, so its centre is a mean and needn't be a level. Weight in a distant band can pull a mark far out, and the centre too.", "Densities of states are of both spins, and are converged to about 5%, except beside narrow peaks and in dips. Those at the Fermi level are averaged over about 0.1 eV, so beside a steep edge they take in its tail.", "The rest of the states lies in shells that aren't named, such as most elements' outer s, or in no orbital, as between the atoms. Most metals' empty p shells aren't projected on, so their neighbours' counts and shares take in part of that weight.", "The d shell of Tm is wide enough to take in part of the neighbours' states, so its weight in the filled states and at the Fermi level can be too high.", "The remaining notes are on the crystal's structure and ground state.", "Tm is calculated as trivalent, with its 4f electrons held in the core, so their moment and levels are left out. Its PAW file is pslibrary's, regenerated with an added f projector that was set by agreement with VASP."], "values": {"filled_shells": {"Tm 5d": {"electrons_per_atom": 2.0, "centre_eV": null, "lower_mark_eV": null, "upper_mark_eV": -0.4}, "Ge 4s": {"electrons_per_atom": 1.4, "centre_eV": -8.25, "lower_mark_eV": -9.0, "upper_mark_eV": -6.1}, "Ge 4p": {"electrons_per_atom": 3.2, "centre_eV": -2.0, "lower_mark_eV": -3.8, "upper_mark_eV": -0.6}, "C 2p": {"electrons_per_atom": 3.3, "centre_eV": -1.86, "lower_mark_eV": -3.4, "upper_mark_eV": -0.6}}, "states_at_the_fermi_level_per_eV_per_atom": 0.66, "mean_states_per_eV_per_atom_in_ranges_from_the_fermi_level": {"−1.5 to 0 eV": 0.6, "−0.3 to 0 eV": 0.6, "0 to 0.3 eV": 0.38, "0 to 1.5 eV": 0.41}, "shares_at_the_fermi_level_percent": {"Tm 5d": 53, "Ge 4p": 31, "C 2p": 12, "the rest": 3}, "states_at_the_fermi_level_per_eV_per_atom_of_its_element": {"Tm 5d": 0.64, "Ge 4s": 0.008, "Ge 4p": 0.62, "C 2p": 0.72}}, "structure": {"cell": {"a": 8.309, "c": 6.37}, "sites": [["Tm", "4d", "1/3", "2/3", 0], ["Tm", "6g", 0.2197, 0, 0.25], ["Ge", "6g", 0.5896, 0, 0.25], ["C", "2b", 0, 0, 0]], "relaxed_in": "r²SCAN", "starting_structure": "a calculated one from the Materials Project"}, "ground_state": {"method": "r²SCAN", "program": "our DFT code", "energy_above_hull_meV_per_atom": 1, "magnetic_order_without_4f_moments": "none"}, "notes_on_the_results": {"notes": ["Part of Tm 5d lies far down, among the s bands, which pull its lower mark down to −8.0 eV, and can pull its centre too, which comes out at −2.51 eV, so neither is given as a value.", "Within 1.5 eV of the Fermi level the density of states, per eV and atom and averaged over about 0.1 eV, is highest (0.94) at −1.35 eV. It stays above half of that from −2.53 to −1.02 eV, which reaches beyond those 1.5 eV. Within 1.5 eV of the Fermi level it is lowest (0.12) at +0.25 eV."]}, "run_times": {"this_property": ["Our DFT code, r²SCAN single point with density of states (18 atoms, 150 k-points, 891-point k-mesh for the density of states): 34 s on 16 vCPUs (AMD EPYC)."]}}